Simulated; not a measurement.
{"formula": "Ba2Sn2Sb2P", "space_group": "C2/m", "property": "Mössbauer parameters", "of": {"nucleus": "121Sb"}, "method": {"name": "r²SCAN+rVV10", "program": "dft", "known_error": "In our tests its isomer shifts missed 16 measured ones by 0.5 mm/s on average, and its quadrupole couplings missed 83 measured ones of various elements, three of them Sb's, by 10% in the median."}, "notes": ["The parameters are for atoms at rest. Velocities are for the γ ray of 37.13 keV. The coupling is eQVzz, for the ground level's tabulated quadrupole moment Q of −543 mb (Stone, IAEA, INDC(NDS)-0833, 2021).", "The isomer shift is against InSb, from the density at the nucleus by a straight line that is fitted to the measured shifts of 16 sites. In our tests that line put InSb itself at +0.47 mm/s, and not at zero. How well it ranks similar crystals hasn't been tested.", "Spin–orbit coupling is left out, which can move the gradients at and beside Sn and Sb. In our tests it moved some heavy elements' by next to nothing, and Bi's in Bi₂Se₃ by over half."], "structure": {"cell": {"a": 13.092, "b": 4.237, "c": 9.517, "beta": 119.26}, "sites": [["Ba", "4i", 0.4569, 0, 0.7184], ["Sn", "4i", 0.2255, 0, 0.1176], ["Sb", "4i", 0.1662, 0, 0.6465], ["P", "2a", 0, 0, 0]], "relaxed_in": "r²SCAN+rVV10", "starting_structure": "a calculated one from the Alexandria database"}, "values": {"sites": {"Sb": {"isomer_shift_mm_per_s": -0.39, "quadrupole_coupling_mm_per_s": 9.88, "Vzz_1e21_V_per_m2": -22.5, "asymmetry": 0.27, "Vzz_axis": "at 85° to its shortest bond (to Sn)"}}}, "ground_state": {"method": "r²SCAN+rVV10", "program": "dft", "energy_above_hull_meV_per_atom": 60, "magnetic_order": "none"}, "notes_on_the_results": {"notes": ["By Löwdin's projections, Sb's valence shell holds 1.61 s and 3.61 p electrons, of which the p orbital along the axis of Vzz holds 1.39 electrons, and the two across it 1.11 each on average. These counts move charge from anions to cations, so they compare only between sites with like neighbours, and to about 0.03 electron. In our tests such counts followed large changes of a gradient, but not always those of about 10%. In a few test crystals an s electron was worth about −19 mm/s of shift, and a p electron +1."]}, "run_times": {"this_property": ["r²SCAN+rVV10 single point with electric field gradients, 2 runs (7 atoms): 16 s (800 k-points) and 34 s (1,701 k-points) on 16 vCPUs (AMD EPYC).", "r²SCAN+rVV10 single point (7 atoms, 432 k-points): 18 s on 16 vCPUs (AMD EPYC).", "Together these used 18 vCPU-minutes."]}}